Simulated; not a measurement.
{"formula": "Rb3ThCl7", "space_group": "Cm", "property": "electric field gradients and quadrupole couplings", "method": {"name": "r²SCAN+rVV10", "program": "dft", "known_error": "In our tests on 74 crystals, 83 quadrupole couplings of various elements lay typically 10% from the measured ones, and within 25% four times in five, though small ones can be far off."}, "notes": ["The gradients are for atoms at rest. Vzz is the tensor's principal value of largest size. A coupling is the size of eQVzz/h, for the isotope's tabulated quadrupole moment Q (Stone, IAEA, INDC(NDS)-0833, 2021). A site's number counts its element's sites in the structure's order.", "Spin–orbit coupling is left out, which can move the gradients at and beside Th. In our tests it moved some heavy elements' by next to nothing, and Bi's in Bi₂Se₃ by over half.", "We haven't compared a gradient at Th with measurement, so the known error doesn't cover it.", "The remaining notes are on the crystal's structure and ground state.", "The gap of a halide in r²SCAN+rVV10 is typically 25 to 35% too narrow, by our tests.", "With spin–orbit coupling a gap in r²SCAN+rVV10 is usually too narrow, so it needn't be nearer the real one than the gap without."], "caution": "Some of these results are doubtful; see the notes after them.", "values": {"sites": {"Rb1": {"Vzz_1e21_V_per_m2": 1.48, "asymmetry": 0.09, "isotope": "87Rb", "quadrupole_coupling_size_MHz": 4.77, "highest_NQR_line_MHz": 2.39}, "Rb2": {"Vzz_1e21_V_per_m2": -1.95, "asymmetry": 0.45, "isotope": "87Rb", "quadrupole_coupling_size_MHz": 6.31, "highest_NQR_line_MHz": 3.26}, "Th": {"Vzz_1e21_V_per_m2": 8.7, "asymmetry": 0.98, "isotope": "229Th", "quadrupole_coupling_size_MHz": 654, "highest_NQR_line_MHz": 174}, "Cl1": {"Vzz_1e21_V_per_m2": -3.42, "asymmetry": 0.82, "Vzz_axis": "along b", "isotope": "35Cl", "quadrupole_coupling_size_MHz": 6.76, "highest_NQR_line_MHz": 3.74}, "Cl2": {"Vzz_1e21_V_per_m2": 3.58, "asymmetry": 0.23, "Vzz_axis": "towards a neighbouring Th", "isotope": "35Cl", "quadrupole_coupling_size_MHz": 7.07, "highest_NQR_line_MHz": 3.57}, "Cl3": {"Vzz_1e21_V_per_m2": 5.81, "asymmetry": 0.96, "Vzz_axis": "towards a neighbouring Th", "isotope": "35Cl", "quadrupole_coupling_size_MHz": 11.5, "highest_NQR_line_MHz": 6.56}, "Cl4": {"Vzz_1e21_V_per_m2": -5.39, "asymmetry": 0.8, "Vzz_axis": "at 87° to its shortest bond (to Th)", "isotope": "35Cl", "quadrupole_coupling_size_MHz": 10.6, "highest_NQR_line_MHz": 5.86}, "Cl5": {"Vzz_1e21_V_per_m2": -4.9, "asymmetry": 0.92, "Vzz_axis": "at 84° to its shortest bond (to Th)", "isotope": "35Cl", "quadrupole_coupling_size_MHz": 9.68, "highest_NQR_line_MHz": 5.48}}}, "structure": {"cell": {"a": 11.016, "b": 10.025, "c": 8.445, "beta": 126.85}, "sites": [["Rb", "2a", 0, 0, 0], ["Rb", "4b", 0.0104, 0.2783, 0.5966], ["Th", "2a", 0.5585, 0, 0.1489], ["Cl", "2a", 0.3655, 0, 0.2493], ["Cl", "2a", 0.7038, 0, 0.9782], ["Cl", "2a", 0.8523, 0, 0.5187], ["Cl", "4b", 0.1225, 0.2461, 0.3108], ["Cl", "4b", 0.364, 0.1715, 0.8404]], "relaxed_in": "r²SCAN+rVV10", "starting_structure": "a calculated one from the Alexandria database"}, "ground_state": {"method": "r²SCAN+rVV10", "program": "dft", "energy_above_hull_meV_per_atom": 50, "magnetic_order": "none"}, "notes_on_the_results": {"notes": ["By Löwdin's projections, Cl3's p orbital along the axis of Vzz holds 1.79 electrons, and the two across it 1.91 each on average; Cl4's p orbital along the axis of Vzz holds 1.91 electrons, and the two across it 1.83 each on average; Cl5's p orbital along the axis of Vzz holds 1.91 electrons, and the two across it 1.83 each on average. These counts move charge from anions to cations, so they compare only between sites with like neighbours, and to about 0.03 electron. In our tests an imbalance of under 0.2 electron followed the gradient poorly.", "Where the asymmetry is near 1, Vzz's sign and axis say little."]}, "run_times": {"this_property": ["r²SCAN+rVV10 single point with electric field gradients (11 atoms, 100 k-points): 24 s on 16 vCPUs (Intel Xeon).", "r²SCAN+rVV10 single point (11 atoms, 100 k-points): 26 s on 16 vCPUs (Intel Xeon).", "Together these used 13 vCPU-minutes."]}}